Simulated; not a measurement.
{"formula": "C14H12F2N4O4", "space_group": "Cc", "property": "Bader charges", "method": {"name": "r²SCAN+rVV10, with Bader's analysis of the density", "program": "our DFT code", "known_error": "In our tests on over 100 crystals, our DFT code's and VASP's mean charges of an element differed by 0.01 e in the median, and by about 0.3 e at most, in perchlorates, where our DFT code's match a calculation with all the electrons."}, "notes": ["Sites are numbered by element in the order of the structure's list, and are given only where an element's atoms differ by 0.05 e or more.", "A Bader charge is not an oxidation state: in a salt it's usually smaller, and in an alloy it also counts how the atoms share the space.", "Our own script averages the atoms' charges, and gives any maximum of the density on a bond between two like atoms of a non-metal or metalloid to those atoms.", "The remaining notes are on the crystal's structure and ground state.", "In a crystal of molecules, the gap in r²SCAN+rVV10 was typically 35 to 45% narrower than by G₀W₀ in our tests."], "structure": {"cell": {"a": 7.716, "b": 30.606, "c": 6.342, "beta": 110.91}, "sites": [["C", "4a", 0, -0.0001, 0], ["C", "4a", 0.0099, 0.4223, 0.2569], ["C", "4a", 0.0224, 0.3253, 0.2881], ["C", "4a", 0.1903, 0.3537, 0.3531], ["C", "4a", 0.1885, 0.493, 0.3551], ["C", "4a", 0.1914, 0.0639, 0.0866], ["C", "4a", 0.2187, 0.2318, 0.6711], ["C", "4a", 0.2452, 0.2019, 0.8453], ["C", "4a", 0.3043, 0.4385, 0.9083], ["C", "4a", 0.3412, 0.234, 0.5554], ["C", "4a", 0.3955, 0.174, 0.8987], ["C", "4a", 0.4147, 0.3657, 0.9535], ["C", "4a", 0.4903, 0.2056, 0.6177], ["C", "4a", 0.4845, 0.4547, 0.9912], ["H", "4a", 0.1075, 0.0655, 0.5463], ["H", "4a", 0.1011, 0.2538, 0.6256], ["H", "4a", 0.1199, 0.0782, 0.19], ["H", "4a", 0.1374, 0.0772, 0.9163], ["H", "4a", 0.1508, 0.1995, 0.9366], ["H", "4a", 0.2903, 0.4166, 0.4102], ["H", "4a", 0.325, 0.2577, 0.4231], ["H", "4a", 0.3399, 0.0693, 0.1633], ["H", "4a", 0.3509, 0.3336, 0.9231], ["H", "4a", 0.4102, 0.0162, 0.7092], ["H", "4a", 0.4982, 0.3692, 0.132], ["H", "4a", 0.5009, 0.3701, 0.851], ["O", "4a", 0.1708, 0.0169, 0.0796], ["O", "4a", 0.2629, 0.3961, 0.8886], ["O", "4a", 0.3457, 0.3379, 0.4109], ["O", "4a", 0.3571, 0.0936, 0.6607], ["N", "4a", 0.0313, 0.4671, 0.2781], ["N", "4a", 0.1546, 0.4644, 0.8394], ["N", "4a", 0.1705, 0.3983, 0.3515], ["N", "4a", 0.3544, 0.4734, 0.4336], ["F", "4a", 0.1086, 0.2927, 0.0051], ["F", "4a", 0.4233, 0.1452, 0.067]], "relaxed_in": "r²SCAN+rVV10", "starting_structure": "a measured one from the Crystallography Open Database"}, "values": {"mean_charges_e": {"C": 0.68, "H": 0.16, "O": -1.19, "N": -1.31, "F": -0.69}, "charges_of_unlike_sites_e": {"C1": 1.17, "C2": 2.0, "C3": 0.05, "C4": 1.54, "C5": 1.66, "C6": 0.4, "C7": -0.01, "C8": 0.02, "C9": 1.17, "C10": 0.02, "C11": 0.53, "C12": 0.43, "C13": 0.5, "C14": 0.01, "H1": 0.17, "H2": 0.08, "H3": 0.05, "H4": 0.06, "H5": 0.11, "H6": 0.51, "H7": 0.11, "H8": 0.11, "H9": 0.08, "H10": 0.5, "H11": 0.06, "H12": 0.05, "O1": -1.17, "O2": -1.15, "O3": -1.19, "O4": -1.24, "N1": -1.3, "N2": -1.29, "N3": -1.32, "N4": -1.34}, "mean_basin_volumes_Å3": {"C": 8.4, "H": 5.6, "O": 16.0, "N": 13.8, "F": 15.9}}, "ground_state": {"method": "r²SCAN+rVV10", "program": "our DFT code", "energy_above_hull_meV_per_atom": 269, "magnetic_order": "none"}, "notes_on_the_results": {"notes": ["The basins leave out 4% of the cell, where the density is under 0.001 electrons per bohr³.", "The remaining notes are on the crystal's structure and ground state.", "Its volume ends 7% smaller than in the measured structure from which it began. The calculation leaves out thermal and zero-point expansion."]}, "run_times": {"this_property": ["Our DFT code, r²SCAN+rVV10 single point with Bader charges (72 atoms, 60 k-points): 46 s on 16 vCPUs (AMD EPYC)."]}}